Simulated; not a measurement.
{"formula": "KS3", "space_group": "P2_1/c", "property": "effective masses", "method": {"name": "r²SCAN+rVV10 without spin–orbit coupling or phonons, as the bare bands' conductivity masses, averaged over each edge's carriers at 300 K", "program": "The DFT code and BoltzTraP2 26.3.1", "known_error": "In our tests against HSE06 with spin–orbit coupling, r²SCAN's mean masses were 8% off for the electrons of 12 semiconductors and 13% off for the holes of nine, which were mostly too light."}, "notes": ["A carrier's mass is the harmonic mean over directions.", "The distance to the next band is the least at one k-point, among the states within 0.1 eV of the edge.", "Coordinates of k are in the reciprocal axes of the conventional cell.", "The remaining notes are on the crystal's structure and ground state.", "The gap in r²SCAN+rVV10 is typically 20 to 30% too narrow, by our tests."], "structure": {"cell": {"a": 6.413, "b": 11.754, "c": 11.773, "beta": 106.44}, "sites": [["K", "4e", 0.2016, 0.1132, 0.4147], ["K", "4e", 0.2842, 0.6396, 0.4757], ["S", "4e", 0.0246, 0.0838, 0.838], ["S", "4e", 0.1121, 0.1816, 0.7168], ["S", "4e", 0.206, 0.1248, 0.0062], ["S", "4e", 0.2804, 0.6116, 0.0627], ["S", "4e", 0.431, 0.549, 0.2274], ["S", "4e", 0.4422, 0.1231, 0.7238]], "relaxed_in": "r²SCAN+rVV10", "starting_structure": "a calculated one from the Materials Project"}, "values": {"electron_mass_mₑ": 1.6, "electron_masses_by_direction_mₑ": {"along b": 1.1, "at 11° from the normal to the bc plane": 2.0, "at 11° from c": 2.2}, "electron_density_of_states_mass_mₑ": 2.3, "effective_density_of_conduction_states_at_300_K_per_cm3": 8.8e+19, "conduction_bottom_at": "near k = (0.33, 0, −0.36)", "distance_to_the_next_conduction_band_eV": 0.0, "hole_mass_mₑ": 2.2, "hole_masses_by_direction_mₑ": {"at 12° from [10−1]": 1.1, "along b": 4.1, "at 22° from [101]": 4.2}, "hole_density_of_states_mass_mₑ": 2.7, "effective_density_of_valence_states_at_300_K_per_cm3": 1.1e+20, "valence_top_at": "Γ", "distance_to_the_next_valence_band_eV": 0.0}, "ground_state": {"method": "r²SCAN+rVV10", "program": "dft", "energy_above_hull_meV_per_atom": 1, "magnetic_order": "none"}, "run_times": {"this_property": ["r²SCAN+rVV10 single point with band energies, 7 runs (32 atoms, 12 k-points): from 6 s (bands at 1 k-point) to 1.8 min (bands at 320 k-points) on 16 vCPUs (AMD EPYC), summing to 6.4 min.", "BoltzTraP2, band interpolation and Boltzmann transport (32 atoms, 12 bands, 476 irreducible k-points): 10 s on 4 vCPUs (AMD EPYC).", "Together these used 1.7 vCPU-hours."]}}